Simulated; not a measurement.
{"formula": "Li2Pd3Al", "space_group": "P-3m1", "property": "electric field gradients and quadrupole couplings", "method": {"name": "r²SCAN", "program": "our DFT code", "known_error": "In our tests on 74 crystals, 83 quadrupole couplings of various elements lay typically 10% from the measured ones, and within 25% four times in five, though small ones can be far off."}, "notes": ["The gradients are for atoms at rest. Vzz is the tensor's principal value of largest size. A coupling is the size of eQVzz/h, for the isotope's tabulated quadrupole moment Q (Stone, IAEA, INDC(NDS)-0833, 2021). A site's number counts its element's sites in the structure's order."], "caution": "Some of these results are doubtful; see the notes after them.", "structure": {"cell": {"a": 4.215, "c": 5.147}, "sites": [["Li", "2d", "1/3", "2/3", 0.1587], ["Pd", "1a", 0, 0, 0], ["Pd", "2d", "1/3", "2/3", 0.6601], ["Al", "1b", 0, 0, 0.5]], "relaxed_in": "r²SCAN", "starting_structure": "a calculated one from the Open Quantum Materials Database"}, "values": {"sites": {"Li": {"Vzz_1e21_V_per_m2": 0.0}, "Pd1": {"Vzz_1e21_V_per_m2": -0.69, "asymmetry": 0.0, "isotope": "105Pd", "quadrupole_coupling_size_MHz": 11.0, "highest_NQR_line_MHz": 3.29}, "Pd2": {"Vzz_1e21_V_per_m2": null}, "Al": {"Vzz_1e21_V_per_m2": -0.16, "asymmetry": 0.0, "Vzz_axis": "along c (towards a neighbouring Pd)", "isotope": "27Al", "quadrupole_coupling_size_MHz": 0.563, "highest_NQR_line_MHz": 0.169}}}, "ground_state": {"method": "r²SCAN", "program": "our DFT code", "energy_above_hull_meV_per_atom": 0, "magnetic_order": "none"}, "notes_on_the_results": {"notes": ["In 10²¹ V/m², Vzz comes out as −0.09 (asymmetry 0.00) at Pd2. That isn't given as a value, since it changes much with the k-points.", "By Löwdin's projections, Al's p orbital along the axis of Vzz holds 0.81 electrons, and the two across it 0.77 each on average. These counts move charge from anions to cations, so they compare only between sites with like neighbours, and to about 0.03 electron. In our tests an imbalance of under 0.2 electron followed the gradient poorly.", "At Li, Vzz is under 0.005 in size, and is counted as zero.", "The gradient at Pd1 is what is left of large parts that cancel. In our repeats of gradients over 0.3 × 10²¹ V/m² that passed our other checks, our DFT code's and VASP's sizes differed by over a quarter at 3 of 36 sites of Pd and 12 of 55 of Pt.", "At Pd1, a coarser mesh of k-points may change the gradient by up to a quarter, or by 0.04 × 10²¹ V/m² where it is small."]}, "run_times": {"this_property": ["Our DFT code, r²SCAN single point with electric field gradients (6 atoms, 5,808 k-points): 12 s on 16 vCPUs (Intel Xeon).", "Our DFT code, r²SCAN single point with electric field gradients (6 atoms, 2,250 k-points): 8 s on 4 vCPUs (AMD EPYC).", "Our DFT code, r²SCAN single point (6 atoms, 1,152 k-points): 6 s on 4 vCPUs (AMD EPYC).", "Together these used 4.1 vCPU-minutes."]}}